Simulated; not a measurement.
{"formula": "Zn2TaMoO6", "space_group": "P2_1/m", "property": "Bader charges", "method": {"name": "r²SCAN+U (U = 2.7 eV on Mo), with Bader's analysis of the density", "program": "our DFT code", "known_error": "In our tests on over 100 crystals, our DFT code's and VASP's mean charges of an element differed by 0.01 e in the median, and by about 0.3 e at most, in perchlorates, where our DFT code's match a calculation with all the electrons."}, "notes": ["A Bader charge is not an oxidation state: in a salt it's usually smaller, and in an alloy it also counts how the atoms share the space.", "Our own script averages the atoms' charges, and gives any maximum of the density on a bond between two like atoms of a non-metal or metalloid to those atoms.", "The values leave out spin–orbit coupling.", "The remaining notes are on the crystal's structure and ground state.", "The gap in r²SCAN+U may be too narrow, but a U on Mo or W can also open a gap in a crystal that is really a metal.", "r²SCAN+U can choose the wrong magnetic order, or give one to a crystal that really has none."], "values": {"mean_charges_e": {"Zn": 1.35, "Ta": 3.01, "Mo": 2.01, "O": -1.29}, "mean_basin_volumes_Å3": {"Zn": 9.4, "Ta": 9.0, "Mo": 12.2, "O": 11.5}}, "structure": {"cell": {"a": 5.316, "b": 7.727, "c": 5.324, "beta": 91.67}, "sites": [["Zn", "2e", 0.0327, 0.25, 0.5042], ["Zn", "2e", 0.5189, 0.25, 0.9796], ["Ta", "2a", 0, 0, 0], ["Mo", "2d", 0.5, 0, 0.5], ["O", "2e", 0.3969, 0.25, 0.623], ["O", "2e", 0.9207, 0.25, 0.8768], ["O", "4f", 0.1619, 0.5666, 0.6851], ["O", "4f", 0.3217, 0.0686, 0.1531]], "relaxed_in": "r²SCAN+U (U = 2.7 eV on Mo)", "starting_structure": "a calculated one from the Alexandria database"}, "ground_state": {"method": "r²SCAN+U", "program": "our DFT code", "energy_above_hull_meV_per_atom": 84, "magnetic_order": "antiferromagnetic"}, "run_times": {"this_property": ["Our DFT code, r²SCAN+U single point with Bader charges (40 atoms, 96 k-points, spin-polarised): 58 s on 16 vCPUs (AMD EPYC)."]}}